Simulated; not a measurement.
{"material": "amorphous In₄₃Ga₃₇Al₁₃Zn₇ oxide", "nominal_atomic_percent": {"Al": 5.27, "Ga": 15.01, "In": 17.44, "O": 59.43, "Zn": 2.84}, "how_its_cells_were_made": "The learned potential PET-MAD-S 1.6 cooled 6 melts of about 101 atoms (starting temperature 3200 to 3700 K) at 70 to 210 K/ps, with its pressure corrected to DFT's, to 45% of their starting temperature, and then to 300 K in a few ps. VASP, in r²SCAN+rVV10 without spin, then relaxed each glass's atoms and volume at 0 K. Springs kept the hot anions from pairing. So fast a quench leaves more disorder than a real glass has, and the composition may really crystallise or unmix.", "cell": "Number 4 of 6. One cell's values scatter about the glass's.", "atoms_in_the_cell": {"Al": 5, "Ga": 15, "In": 18, "O": 60, "Zn": 3}, "structure": {"method": "A learned potential's quench, last relaxed in r²SCAN+rVV10 by our DFT code.", "cubic_cell_side_angstrom": 10.701, "positions_angstrom": {"Al": [[2.64, 10.42, 1.22], [5.23, 4.42, 4.15], [5.61, 9.98, 4.68], [6.91, 8.65, 7.19], [1.53, 8.17, 3.03]], "Ga": [[4.68, 3.01, 8.75], [2.02, 6.54, 8.13], [8.38, 4.44, 3.22], [8.7, 9.04, 4.86], [2.39, 10.67, 4.71], [10.03, 0.96, 6.65], [0.08, 3.61, 8.62], [4.65, 1.91, 5.89], [6.51, 5.82, 1.24], [5.06, 0.08, 10.19], [7.22, 0.93, 8.1], [4.25, 7.75, 2.42], [10.2, 5.95, 5.1], [8.72, 0.77, 0.02], [0.51, 2.52, 0.58]], "In": [[7.56, 8.12, 10.01], [0.64, 8.9, 6.84], [7.8, 3.94, 9.72], [6.89, 9.64, 1.94], [5.56, 6.21, 8.27], [6.49, 2.29, 1.98], [3.84, 9.53, 7.12], [2.01, 3.47, 5.97], [0.14, 9.01, 10.3], [1.84, 0.76, 8.7], [7.62, 3.79, 6.49], [3.46, 6.45, 5.49], [1.67, 5.14, 3.08], [3.36, 5.33, 0.11], [9.37, 7.49, 2.41], [10.62, 5.62, 0.23], [10.55, 0.1, 2.95], [3.23, 2.24, 2.56]], "O": [[5.8, 9.2, 0.13], [2.55, 7.86, 6.68], [5.89, 3.17, 5.31], [10.04, 1.28, 1.25], [4.93, 3.27, 2.74], [3.89, 9.62, 4.8], [3.1, 1.79, 4.76], [6.93, 9.02, 5.47], [0.64, 4.46, 4.73], [6.7, 6.09, 10.05], [2.62, 5.21, 6.92], [3.62, 2.53, 7.32], [2.02, 10.63, 6.59], [6.17, 4.11, 8.11], [8.11, 1.66, 6.6], [0.84, 5.3, 9.01], [4.19, 3.56, 10.37], [5.44, 0.32, 6.28], [3.67, 10.43, 8.98], [9.99, 1.08, 4.74], [1.97, 0.55, 2.7], [1.72, 6.03, 1.16], [6.65, 5.28, 3.17], [1.62, 3.32, 1.83], [8.69, 4.76, 5.04], [9.0, 4.44, 8.04], [5.45, 5.87, 5.37], [8.14, 2.66, 3.16], [5.68, 8.49, 3.31], [8.4, 1.85, 9.29], [3.65, 6.43, 9.11], [7.5, 7.5, 1.48], [8.64, 7.25, 4.43], [9.47, 9.66, 6.32], [8.89, 9.66, 0.02], [1.46, 10.6, 10.68], [7.24, 9.85, 8.39], [8.75, 9.64, 3.11], [6.42, 0.45, 3.6], [2.92, 7.08, 3.58], [1.17, 8.15, 8.77], [5.27, 8.05, 7.33], [5.73, 1.49, 9.08], [0.4, 2.58, 7.07], [10.62, 0.08, 8.23], [9.49, 5.38, 2.09], [2.88, 8.82, 1.85], [0.27, 8.69, 1.76], [10.58, 6.85, 6.63], [9.93, 3.71, 10.46], [7.04, 0.75, 0.82], [3.39, 4.51, 4.3], [1.05, 9.42, 4.27], [1.34, 2.54, 9.64], [4.7, 6.27, 1.46], [7.08, 4.03, 0.9], [7.65, 7.21, 7.86], [0.4, 6.86, 3.65], [4.09, 0.71, 1.04], [9.54, 7.14, 10.04]], "Zn": [[9.46, 6.44, 8.13], [8.02, 1.32, 4.52], [6.69, 6.97, 4.37]]}}, "density": {"method": "The volume that VASP's r²SCAN+rVV10 gave after the learned potential's quench.", "known_error": "It was 4% from the measured density (root mean square) in 45 oxide glasses and dense films.", "g_per_cm3": 5.97}, "thermal_conductivity": {"method": "Calculated by the harmonic theory of Allen and Feldman, in r²SCAN+rVV10 without spin, by our plane-wave PAW DFT code. That relaxed the cell's atoms again at its volume, to 0.003 eV/Å, and found its force constants by perturbation theory, at 500 eV and Γ. They were interpolated to 4×4×4 wavevectors, with the long-ranged forces of the Born charges. A mode's diffusivity sums its couplings to the others by the heat flux, and we gave that sum's delta function a Gaussian's standard deviation of 1.1 meV, which is four spacings of the lower half of the modes. The modes have Bose–Einstein statistics, and the structure is frozen at every temperature. Anharmonicity, the long free paths of sound waves, any electrons' heat and a film's interfaces are left out.", "known_error": "It usually reads low, and it failed its check on films. For about 55 bulk oxide glasses at room temperature, it gave a median 0.8 of the measured value, and 0.65 to 1.1 for eight in ten. About a quarter of those were measured as diffusivities, which we multiplied by our own heat capacities. For 19 oxide and nitride films the median was 0.8 too, but that range was 0.5 to 1.6, and it predicted the changes between one laboratory's films no better than assuming none. In–Zn and In–Ga–Zn oxides read 0.45 to 0.75, and no oxide of Hf or Zr could be checked. Other temperatures are nearly unchecked, and the cold values can be much lower still, as Si₃N₄'s was at 100 K.", "at_300_k_w_per_m_k": 0.814, "along_x_y_and_z_at_300_k_w_per_m_k": [0.818, 0.799, 0.825], "by_temperature_w_per_m_k": {"100 K": 0.447, "150 K": 0.592, "200 K": 0.693, "250 K": 0.764, "300 K": 0.814, "400 K": 0.876, "500 K": 0.909, "600 K": 0.93}}, "dielectric_response": {"method": "Perturbation theory in r²SCAN+rVV10 by our DFT code, on a shifted 2×2×2 mesh, with the ions' part from the harmonic modes at Γ. One soft mode can dominate that part in a cell.", "known_error": "These weren't themselves checked against measurements. In 356 oxide cells both constants were a median 2% above those of a method in VASP, whose static constant erred by about 25% against measured oxides. That one was 1.6 to 1.8 times too high for five of nine films with much La or Zr, and only 0.4 to 0.6 of the four highest measured constants, those of Nb₂O₅, SrTa₂O₆, LaLuO₃ and a bismuth borate.", "electronic_dielectric_constant": 4.01, "static_dielectric_constant": 14.3, "mean_born_charges_e": {"Al": 2.84, "Ga": 2.97, "In": 3.25, "O": -2.06, "Zn": 2.19}}, "notes_on_the_results": {"remarks": ["1 of the 6 melts showed Bragg peaks at first, and ended amorphous only when cooled again, faster."]}, "run_times": ["r²SCAN+rVV10 relaxation, perturbation theory with a field and Allen–Feldman sums in our DFT code (101 atoms): 583 s on 16 vCPUs (AMD EPYC)."]}